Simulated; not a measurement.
{"material": "amorphous SiO₂/largely crystalline HfO₂ with an oxide layer of 75% Mo and 25% Gd", "family": "dipole layers between amorphous silica and largely crystalline hafnia", "design": {"dopant": "Mo", "codopant": "Gd", "share": 25}, "added_cations_1e14_per_cm2": {"Gd": 1.81, "Mo": 5.44}, "method": "Learned potentials made this structure. NEP89 quenched the two films, and PET-MAD relaxed them, and then, with every mass set to 25 u, melted the middle of the stack at 5000 K, held it at 3200 K for 4.5 ps, cooled it to 1400 K in 9 ps and then to 100 K, and relaxed it. r²SCAN in VASP at 420 eV (PAW, Γ point, dipole correction) then relaxed it for up to 12 steps, towards 0.12 eV/Å. Atoms tagged 0 stayed where the potentials put them, and those tagged 2 moved as one body. A threshold shift is the vacuum step of a blank, which is the same stack with a layer of HfO₂, less this stack's. The learned potential is poor for open 4f shells, so it melted Y in place of Gd, and only the DFT relaxation tells the two apart. There Gd is trivalent, with its 4f electrons held in the core, so their levels are left out of the gap. Our DFT code has no PAW file of Eu, Gd or Yb with 4f in the core, so VASP calculated these cells. The undoped ones are our DFT code's.", "check_against_measurements": "This method missed its check: for six elements, differences between mean shifts were 0.32 V off, where 0.25 was allowed and predicting no change gives 0.44. That supports a large change's direction, and not its size. The other quantities are unchecked. Measured with Gd alone, in other stacks: about −0.35 V from a cap of unknown dose, though +0.11 V without the gate's silicon overlayer (Caraveo-Frescas et al., Applied Physics Letters, 2012). No measured shift was compared for Mo.", "limits": "There is no silicon channel, gate metal or fixed charge, and the layer was put at the interface by hand. The potentials have no explicit long-range electrostatics. PET-MAD's energies favour large dipoles more than r²SCAN's do, so it probably exaggerates differences between layers. The slab's free faces can set its gap. The melt's height is fixed by an assumed volume for each oxide, which the added thickness mostly repeats.", "note": "This is one small glass. Its step scatters from glass to glass by 0.6 to 1.2 V, depending on the layer, so only the mean of many is a prediction. A state's shares are of its weight inside VASP's PAW spheres, and another division would give other shares.", "zero_of_the_shifts": "The blank only adds HfO₂ to HfO₂, which should shift nothing, yet its vacuum step lies 0.26 ± 0.05 V from that of the stack with no layer, for an unknown cause. So the zero of these shifts is unsure by about that much, and those from the blank were mostly more negative than the measured ones.", "threshold_shift_of_all_cells_V": {"mean": -0.372, "standard_error": 0.076, "cells": 127, "mean_from_the_stack_with_no_layer": -0.111}, "r2SCAN": {"vacuum_step_hafnia_less_silica_eV": -2.279, "slab_gap_eV": 2.094, "highest_filled_state_shares": {"Si": 0.0, "O": 0.98, "Hf": 0.0, "Gd": 0.02, "Mo": 0.0}, "lowest_empty_state_shares": {"Si": 0.0, "O": 0.23, "Hf": 0.02, "Gd": 0.02, "Mo": 0.74}, "threshold_shift_V": 0.347, "largest_force_left_eV_per_angstrom": 0.286, "dopants": {"Gd": {"effective_coordination_number": 5.37, "oxygen_bond_angstrom": 2.294, "share_of_its_oxygens_on_Si": 0.08, "share_of_its_oxygens_on_Hf": 0.42}, "Mo": {"effective_coordination_number": 3.91, "oxygen_bond_angstrom": 1.796, "share_of_its_oxygens_on_Si": 0.05, "share_of_its_oxygens_on_Hf": 0.32}}, "Si_O_Si_bridges": 47, "oxygens_on_one_Si": 2, "O_O_bonds": 0}, "structure_from_the_learned_potentials": {"cell_angstrom": [10.5, 10.5, 31.0], "elements": "Si O O O O Si Si O O O Si O Si O O Si Si O Si Si O O O O O O O Si O O Si O O O O O O O Si O Si Si O O Si O Si O O O O Si O O O O Si O O O Si O O Si O O Si O O Si Si Si O Hf Hf O O O O O O O O Hf O Hf O O O O O Hf O Hf O Hf O O O O O Hf Hf O O Hf Hf O O O O O Hf Hf O O O O Hf Hf O O O O Hf Hf O O O O Hf Hf O O Hf Hf O Hf Hf O O O Hf O O O Gd O Gd O O Mo O O O O O O O O O O O Mo O O Mo Mo O Mo Mo O O", "tags": "00000101101101110010101010110010110000110110010101101101111000011010010022122212111111222121212112212111221211122211112212211211122222211221221111111111111111111111111111111", "positions_angstrom": [[2.89, 8.423, 6.068], [7.888, 6.806, 6.416], [8.286, 2.009, 7.394], [9.665, 8.575, 5.92], [4.387, 8.602, 5.492], [9.082, 2.746, 11.751], [6.776, 9.222, 8.949], [4.194, 3.552, 9.914], [0.762, 5.028, 13.286], [8.072, 8.752, 8.086], [0.962, 8.776, 11.438], [0.289, 5.436, 10.679], [1.938, 3.24, 7.135], [7.266, 0.078, 9.712], [8.949, 6.187, 13.536], [9.245, 5.267, 10.154], [1.843, 8.073, 8.609], [3.144, 2.26, 6.655], [8.746, 7.186, 12.288], [1.388, 6.0, 6.61], [5.944, 2.035, 10.837], [4.971, 0.527, 5.903], [2.167, 8.782, 12.519], [1.742, 9.541, 5.711], [8.708, 3.776, 10.534], [8.966, 5.626, 8.604], [8.376, 6.358, 10.953], [9.762, 4.813, 13.914], [0.643, 9.047, 8.068], [0.4, 2.81, 6.831], [0.64, 1.154, 10.311], [2.182, 4.626, 6.372], [4.707, 7.895, 12.399], [6.989, 3.689, 19.962], [7.006, 9.18, 5.658], [5.868, 2.868, 6.347], [1.496, 6.551, 8.141], [10.315, 5.756, 6.312], [3.167, 7.528, 12.796], [6.189, 8.286, 10.159], [8.16, 8.385, 6.491], [6.878, 0.768, 11.138], [8.155, 1.421, 11.869], [10.125, 0.452, 6.44], [8.85, 5.644, 6.981], [2.236, 1.496, 10.189], [0.329, 9.528, 6.53], [1.789, 8.131, 10.182], [4.987, 1.571, 8.406], [0.044, 2.199, 11.377], [2.609, 6.277, 11.934], [9.874, 1.693, 7.412], [0.436, 10.197, 10.938], [6.063, 10.174, 12.007], [2.157, 7.042, 5.632], [7.418, 8.073, 12.542], [6.064, 8.556, 11.785], [2.178, 3.816, 11.411], [10.144, 8.004, 11.999], [5.635, 9.435, 7.822], [4.702, 1.822, 6.814], [6.578, 3.609, 8.708], [3.113, 8.473, 7.685], [1.435, 5.166, 11.825], [7.84, 4.924, 17.527], [1.97, 3.516, 8.72], [2.669, 3.073, 10.095], [10.328, 1.296, 8.897], [8.047, 4.34, 6.517], [5.47, 2.706, 9.472], [7.188, 3.207, 7.239], [5.518, 9.542, 6.209], [3.476, 2.139, 23.68], [10.476, 0.669, 25.073], [1.65, 7.514, 20.259], [6.972, 2.139, 23.684], [5.221, 4.626, 25.45], [5.227, 7.068, 25.501], [5.253, 8.764, 21.613], [5.228, 9.876, 25.446], [6.972, 1.187, 19.726], [1.463, 9.286, 14.938], [8.726, 0.858, 21.589], [3.52, 10.17, 21.335], [5.916, 0.042, 17.255], [10.451, 4.924, 21.375], [10.473, 4.667, 23.493], [10.47, 7.39, 23.687], [10.481, 9.918, 23.489], [10.393, 1.051, 19.718], [1.728, 9.873, 25.444], [5.049, 7.335, 19.98], [3.473, 4.668, 23.494], [3.412, 4.909, 21.388], [10.474, 2.142, 23.687], [6.966, 5.058, 21.426], [8.811, 6.087, 21.603], [3.474, 7.388, 23.69], [8.722, 4.626, 25.448], [3.582, 0.979, 19.565], [6.978, 7.386, 23.681], [1.752, 2.338, 20.104], [8.775, 7.588, 20.157], [1.622, 6.084, 21.695], [1.728, 1.815, 25.496], [3.477, 0.669, 25.071], [5.248, 2.352, 20.148], [8.72, 7.071, 25.508], [8.732, 8.816, 21.857], [0.867, 10.132, 17.728], [8.74, 3.565, 21.853], [3.48, 9.913, 23.489], [6.974, 5.92, 25.077], [8.722, 3.256, 23.975], [5.194, 3.516, 21.829], [3.327, 8.842, 19.785], [7.44, 9.128, 19.694], [5.583, 4.818, 15.879], [6.973, 0.671, 25.075], [8.724, 8.506, 23.972], [1.766, 0.815, 21.459], [1.722, 4.623, 25.449], [8.728, 9.879, 25.44], [6.97, 6.609, 20.078], [8.689, 2.359, 20.191], [1.723, 8.504, 23.972], [2.729, 8.165, 17.141], [1.757, 8.797, 21.855], [1.836, 5.648, 16.7], [5.222, 1.82, 25.503], [5.223, 3.259, 23.975], [5.227, 8.504, 23.974], [1.718, 7.065, 25.502], [6.975, 9.916, 23.492], [10.469, 5.919, 25.078], [7.011, 10.196, 21.302], [1.71, 3.526, 21.811], [1.725, 3.257, 23.973], [3.471, 5.918, 25.08], [5.52, 8.292, 18.164], [8.722, 1.819, 25.502], [6.975, 4.664, 23.493], [10.466, 10.197, 21.379], [0.149, 7.427, 16.03], [2.029, 1.112, 13.485], [7.251, 1.963, 15.696], [3.806, 9.965, 17.843], [1.344, 2.288, 17.987], [9.932, 5.692, 17.246], [8.506, 7.547, 17.972], [2.996, 7.124, 14.382], [7.223, 8.756, 17.474], [3.269, 6.332, 19.873], [0.018, 8.804, 19.956], [5.12, 6.007, 21.597], [0.009, 6.296, 19.6], [5.228, 0.825, 21.531], [6.989, 8.304, 15.877], [8.833, 2.156, 17.982], [8.366, 10.327, 17.317], [10.469, 3.558, 19.892], [3.452, 3.502, 19.9], [5.775, 2.68, 17.912], [1.724, 0.486, 15.021], [9.811, 4.601, 15.477], [3.135, 0.681, 16.097], [7.159, 1.4, 17.262], [1.9, 7.201, 15.918], [5.203, 5.623, 18.481], [0.058, 1.136, 17.632], [6.116, 4.551, 17.454], [0.133, 1.304, 15.782], [9.085, 3.542, 13.146]]}, "structure_after_r2SCAN": {"cell_angstrom": [10.5, 10.5, 31.0], "elements": "Si O O O O Si Si O O O Si O Si O O Si Si O Si Si O O O O O O O Si O O Si O O O O O O O Si O Si Si O O Si O Si O O O O Si O O O O Si O O O Si O O Si O O Si O O Si Si Si O Hf Hf O O O O O O O O Hf O Hf O O O O O Hf O Hf O Hf O O O O O Hf Hf O O Hf Hf O O O O O Hf Hf O O O O Hf Hf O O O O Hf Hf O O O O Hf Hf O O Hf Hf O Hf Hf O O O Hf O O O Gd O Gd O O Mo O O O O O O O O O O O Mo O O Mo Mo O Mo Mo O O", "tags": "00000101101101110010101010110010110000110110010101101101111000011010010022122212111111222121212112212111221211122211112212211211122222211221221111111111111111111111111111111", "positions_angstrom": [[2.89, 8.423, 6.068], [7.888, 6.806, 6.416], [8.286, 2.009, 7.394], [9.665, 8.575, 5.92], [4.387, 8.602, 5.492], [9.111, 2.808, 11.813], [6.776, 9.222, 8.949], [4.202, 3.571, 9.895], [0.821, 5.097, 13.262], [8.072, 8.752, 8.086], [0.975, 8.82, 11.441], [0.322, 5.488, 10.663], [1.938, 3.24, 7.135], [7.281, 0.084, 9.723], [8.986, 6.229, 13.549], [9.267, 5.317, 10.159], [1.843, 8.073, 8.609], [3.144, 2.26, 6.655], [8.781, 7.231, 12.302], [1.388, 6.0, 6.61], [5.946, 2.048, 10.833], [4.971, 0.527, 5.903], [2.188, 8.844, 12.521], [1.742, 9.541, 5.711], [8.724, 3.849, 10.614], [8.966, 5.626, 8.604], [8.42, 6.429, 10.952], [9.854, 4.9, 13.951], [0.643, 9.047, 8.068], [0.4, 2.81, 6.831], [0.637, 1.19, 10.314], [2.182, 4.626, 6.372], [4.748, 7.954, 12.38], [7.397, 4.17, 20.097], [7.006, 9.18, 5.658], [5.868, 2.868, 6.347], [1.496, 6.551, 8.141], [10.315, 5.756, 6.312], [3.215, 7.605, 12.763], [6.218, 8.296, 10.173], [8.16, 8.385, 6.491], [6.91, 0.807, 11.138], [8.159, 1.495, 11.897], [10.125, 0.452, 6.44], [8.85, 5.644, 6.981], [2.239, 1.523, 10.21], [0.329, 9.528, 6.53], [1.782, 8.158, 10.184], [4.987, 1.571, 8.406], [0.055, 2.241, 11.388], [2.65, 6.342, 11.931], [9.874, 1.693, 7.412], [0.436, 10.24, 10.961], [6.108, 10.212, 12.022], [2.157, 7.042, 5.632], [7.454, 8.115, 12.565], [6.114, 8.6, 11.787], [2.215, 3.871, 11.401], [10.181, 8.043, 12.037], [5.635, 9.435, 7.822], [4.702, 1.822, 6.814], [6.578, 3.609, 8.708], [3.113, 8.473, 7.685], [1.477, 5.225, 11.798], [8.144, 5.466, 17.589], [1.97, 3.516, 8.72], [2.681, 3.096, 10.092], [10.328, 1.296, 8.897], [8.047, 4.34, 6.517], [5.471, 2.711, 9.466], [7.188, 3.207, 7.239], [5.518, 9.542, 6.209], [3.89, 2.637, 23.775], [10.89, 1.167, 25.168], [2.06, 7.962, 20.402], [7.386, 2.637, 23.78], [5.635, 5.124, 25.545], [5.641, 7.566, 25.596], [5.668, 9.255, 21.696], [5.642, 10.374, 25.541], [7.374, 1.677, 19.871], [1.936, 9.604, 15.014], [9.126, 1.341, 21.732], [3.932, 10.633, 21.413], [6.456, 0.536, 17.446], [10.87, 5.386, 21.481], [10.887, 5.165, 23.588], [10.884, 7.888, 23.783], [10.895, 10.416, 23.584], [10.69, 1.439, 19.816], [2.142, 10.371, 25.539], [5.447, 7.79, 20.078], [3.887, 5.166, 23.589], [3.817, 5.369, 21.493], [10.888, 2.64, 23.782], [7.381, 5.552, 21.533], [9.228, 6.554, 21.72], [3.888, 7.886, 23.785], [9.136, 5.124, 25.544], [4.035, 1.429, 19.656], [7.392, 7.884, 23.777], [2.155, 2.806, 20.162], [9.201, 8.043, 20.293], [2.035, 6.548, 21.834], [2.142, 2.313, 25.591], [3.891, 1.167, 25.166], [5.651, 2.82, 20.279], [9.134, 7.569, 25.603], [9.14, 9.292, 21.976], [1.412, 10.473, 17.936], [9.159, 4.055, 21.962], [3.894, 10.411, 23.584], [7.388, 6.418, 25.172], [9.136, 3.754, 24.07], [5.586, 4.0, 21.936], [3.747, 9.285, 19.87], [7.924, 9.642, 19.822], [5.863, 5.344, 15.973], [7.387, 1.169, 25.171], [9.138, 9.004, 24.068], [2.158, 1.273, 21.477], [2.136, 5.121, 25.544], [9.142, 10.377, 25.536], [7.383, 7.106, 20.203], [9.088, 2.831, 20.326], [2.137, 9.002, 24.068], [3.263, 8.528, 17.11], [2.198, 9.279, 21.962], [2.19, 6.021, 16.831], [5.636, 2.318, 25.598], [5.637, 3.756, 24.07], [5.641, 9.002, 24.069], [2.132, 7.563, 25.597], [7.388, 10.414, 23.587], [10.883, 6.417, 25.173], [7.42, 10.685, 21.425], [2.123, 3.991, 21.902], [2.139, 3.755, 24.068], [3.885, 6.416, 25.175], [6.025, 8.763, 18.293], [9.136, 2.317, 25.597], [7.389, 5.162, 23.589], [10.851, 10.662, 21.495], [0.526, 7.802, 16.147], [2.327, 1.45, 13.563], [7.7, 2.461, 15.854], [4.274, 10.398, 17.901], [1.627, 2.637, 18.095], [10.309, 6.003, 17.269], [8.973, 8.024, 18.127], [3.131, 7.247, 14.372], [7.737, 9.281, 17.661], [3.661, 6.784, 20.004], [0.434, 9.247, 20.111], [5.525, 6.479, 21.68], [0.43, 6.738, 19.761], [5.624, 1.306, 21.653], [7.566, 8.905, 16.037], [9.198, 2.762, 18.143], [8.936, 10.898, 17.564], [10.885, 3.98, 20.018], [3.849, 3.951, 20.003], [6.178, 3.188, 18.031], [2.09, 0.825, 15.112], [10.024, 4.836, 15.532], [3.518, 1.095, 16.152], [7.613, 1.971, 17.448], [2.281, 7.56, 15.999], [5.56, 6.126, 18.612], [0.414, 1.356, 17.792], [6.435, 5.068, 17.534], [0.478, 1.531, 15.935], [9.176, 3.587, 13.232]]}, "run_times": ["melt and quench of 2 cells with the learned potential PET-MAD, 64 runs (173 atoms): 2,677 to 6,083 s each on 4 vCPUs (AMD EPYC, Intel Xeon).", "r²SCAN relaxation in VASP, 128 runs (173 atoms): 1,698 to 10,120 s each on 16 vCPUs (AMD EPYC, Intel Xeon).", "HSE06 single point in VASP, 4 runs (173 atoms): 1,449 to 2,208 s each on 16 vCPUs (AMD EPYC, Intel Xeon)."]}